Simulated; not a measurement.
{"formula": "CsCrP2Se2S5", "space_group": "C2", "property": "band gap", "method": {"name": "HSE06, without phonons or spin–orbit coupling", "program": "dft", "known_error": "In our tests on 44 magnetic insulators of 3d metals, HSE06 missed the measured gap, mostly an edge of absorption, by 0.7 eV on average, and was usually too wide."}, "notes": ["Whether the gap is direct is judged in the zone of the magnetic cell, which is twice as large as the crystal's primitive cell and folds its bands.", "HSE06 can open a false gap in a magnetic chalcogenide, pnictide or intermetallic compound of V, Cr, Fe, Co or Ni that is really a metal, or make a real gap far too wide: in one of our tests three times the measured one.", "Excitations within a partly filled d shell can absorb light far below this gap.", "The remaining notes are on the crystal's structure and ground state.", "r²SCAN+rVV10 can choose the wrong magnetic order, or give one to a crystal that really has none."], "structure": {"cell": {"a": 8.721, "b": 9.643, "c": 6.766, "beta": 99.13}, "sites": [["Cs", "2a", 0, 0, 0], ["Cr", "2b", 0, 0.5603, 0.5], ["P", "4c", 0.1986, 0.2155, 0.5751], ["Se", "4c", 0.1858, 0.7387, 0.6861], ["S", "2b", 0, 0.0833, 0.5], ["S", "4c", 0.1418, 0.3863, 0.7194], ["S", "4c", 0.1567, 0.5914, 0.2385]], "relaxed_in": "r²SCAN+rVV10", "starting_structure": "a calculated one from the Open Quantum Materials Database"}, "values": {"band_gap_eV": 2.88, "gap_type": "direct", "least_direct_gap_eV": 2.88}, "ground_state": {"method": "r²SCAN+rVV10", "program": "dft", "energy_above_hull_meV_per_atom": 0, "band_gap_eV": 2.04, "magnetic_order": "antiferromagnetic"}, "run_times": {"this_property": ["HSE06 single point with band energies (22 atoms, 16 k-points, bands at 4 k-points, spin-polarised): 49 s on 32 vCPUs (Intel Xeon)."]}}